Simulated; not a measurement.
{"formula": "AlP", "space_group": "P4_2/mnm", "property": "lattice thermal conductivity", "of": {"temperature_K": 300}, "method": {"name": "the phonons' Boltzmann equation with three-phonon, four-phonon and isotope scattering, and wave-like tunnelling between branches, on forces from r²SCAN", "program": "The DFT code, phono3py 4.13 and FourPhonon 1.3, with our own scripts for the force constants", "known_error": "In our test of r²SCAN near 300 K on 44 crystals that are bonded in three dimensions, it lay typically 13% above single crystals' measured values and 50% above polycrystals', and one in ten was off by a factor of 2."}, "notes": ["The conductivity is a mean over directions, for the perfect lattice as it is at 0 K, whether or not that survives to this temperature.", "The force constants were fitted to the forces in 90 randomly displaced supercells, with Born charges found by perturbation theory with r²SCAN.", "The strongest bonds set the cubic forces' share, which says little of a loosely held atom.", "The carriers' medians are weighted by the heat that each mode carries, and that of the free path needn't be the product of the other two. These medians follow whichever modes still carry the heat, so more scattering can raise them.", "Branches are counted from the lowest at each wavevector.", "The phonons' mesh has 1,377 wavevectors, and a listed mode's share of the heat is that of all its equivalent wavevectors together. The modes nearest Γ also stand for the longer waves that the mesh misses, so their shares, and those of the lowest frequencies, depend on the mesh.", "The grains' walls are taken to scatter every phonon. The values by axis within one grain include tunnelling.", "Wavevectors q are in the reciprocal axes of the conventional cell.", "The remaining notes are on the crystal's structure and ground state.", "The gap in r²SCAN is typically 20 to 30% too narrow, by our tests."], "structure": {"cell": {"a": 6.643, "c": 3.898}, "sites": [["Al", "4f", 0.1721, 0.1721, 0], ["P", "4g", 0.1872, 0.8128, 0]], "relaxed_in": "r²SCAN", "starting_structure": "a calculated one from the Alexandria database"}, "values": {"conductivity_W_per_m_K": 54, "conductivity_by_axis_W_per_m_K": {"a": 46, "b": 46, "c": 69}, "isotopically_pure_conductivity_W_per_m_K": 54, "conductivity_in_100_nm_grains_W_per_m_K": 22, "conductivity_by_axis_within_one_100_nm_grain_W_per_m_K": {"a": 19, "b": 19, "c": 28}, "frequency_below_which_heat_is_carried_in_100_nm_grains_cm-1": {"50%": 131, "90%": 277}, "percent_of_heat_by_the_lowest_three_branches_in_100_nm_grains": 40, "lattice_thermal_diffusivity_mm2_per_s": 34, "isochoric_heat_capacity_MJ_per_m3_K": 1.59, "heat_carriers": {"median_free_path_nm": 150, "median_speed_km_per_s": 4.0, "median_lifetime_ps": 36, "percent_of_heat_capacity_that_carries_half_the_heat": 2.8}, "frequency_below_which_heat_is_carried_cm-1": {"50%": 99, "90%": 197}, "percent_of_heat_by_frequency_cm-1": {"0 to 50": 20, "50 to 100": 32, "100 to 150": 28, "150 to 200": 11, "200 to 250": 4, "250 to 300": 2, "over 300": 4}, "percent_of_heat_by_branch": {"1": 19, "2": 27, "3": 12, "4": 16, "5": 5, "6": 6, "7 to 24": 15}, "modes_that_carry_the_most_heat": [{"branch": 2, "at": "q = (1/9, 0, 0)", "equivalent_wavevectors": 4, "frequency_cm-1": 23, "speed_km_per_s": 4.0, "lifetime_ps": 620, "percent_of_heat": 2.5}, {"branch": 2, "at": "q = (1/9, 0, 1/17)", "equivalent_wavevectors": 8, "frequency_cm-1": 31, "speed_km_per_s": 4.2, "lifetime_ps": 230, "percent_of_heat": 1.7}, {"branch": 1, "at": "q = (1/9, 0, 1/17)", "equivalent_wavevectors": 8, "frequency_cm-1": 30, "speed_km_per_s": 4.0, "lifetime_ps": 250, "percent_of_heat": 1.6}, {"branch": 3, "at": "q = (0, 0, 1/17)", "equivalent_wavevectors": 2, "frequency_cm-1": 43, "speed_km_per_s": 8.5, "lifetime_ps": 200, "percent_of_heat": 1.6}, {"branch": 3, "at": "q = (1/9, 1/9, 1/17)", "equivalent_wavevectors": 8, "frequency_cm-1": 71, "speed_km_per_s": 7.5, "lifetime_ps": 73, "percent_of_heat": 1.5}, {"branch": 2, "at": "q = (1/9, 1/9, 1/17)", "equivalent_wavevectors": 8, "frequency_cm-1": 40, "speed_km_per_s": 4.3, "lifetime_ps": 220, "percent_of_heat": 1.5}, {"branch": 4, "at": "q = (1/9, 0, 2/17)", "equivalent_wavevectors": 8, "frequency_cm-1": 95, "speed_km_per_s": 7.9, "lifetime_ps": 72, "percent_of_heat": 1.5}, {"branch": 3, "at": "q = (1/9, 1/9, 0)", "equivalent_wavevectors": 4, "frequency_cm-1": 58, "speed_km_per_s": 7.3, "lifetime_ps": 120, "percent_of_heat": 1.4}], "heat_capacity_weighted_anharmonic_linewidth_percent_of_frequency": 0.44, "cubic_forces_at_classical_thermal_displacements_percent_of_harmonic": 17, "four_phonon_percent_of_heat_carrying_phonons_scattering": 9, "tunnelling_percent_of_conductivity": 0}, "measured": ["Measured on AlP (zincblende, F-43m): thermal conductivity 0.9 W/(cm K).", "Measured on AlP (cubic, F-43m): thermal conductivity 92 W/(m K).", "Measured on AlP (zincblende, F-43m): thermal conductivity 90 W/(m K) (298 K).", "Measured on AlP (F-43m): thermal conductivity 0.9 W/(cm K) (300 K).", "Measured on AlP (zincblende, F-43m): thermal conductivity 0.9 W/(cm K), or 90 W/(m K)."], "ground_state": {"method": "r²SCAN", "program": "dft", "energy_above_hull_meV_per_atom": 72, "magnetic_order": "none"}, "notes_on_the_results": {"notes": ["The conductivity would be 11% higher without four-phonon scattering, and 3% lower in the relaxation-time approximation.", "Our own correction for the longest sound waves, which phono3py's mesh samples poorly, gives 8% of the conductivity.", "By the fitted force constants, the lowest optical mode at Γ is 52 cm⁻¹, moving the atoms mostly perpendicular to c, with 60% of its kinetic energy on P and 40% on Al; and the lowest mode of the waves that double the cell, at X, is 84 cm⁻¹, moving the atoms mostly along c, with 53% of its kinetic energy on P and 47% on Al. A mode can be low because its atoms are heavy, so these shares needn't show which atom is held most loosely.", "A separate calculation of its harmonic spectrum, by frozen waves, found no imaginary mode at its own wavevectors.", "The remaining notes are on the crystal's structure and ground state.", "The crystal lies 72 meV per atom above another structure of this formula, a measured one (COD 9008831) in space group F-43m."]}, "run_times": {"this_property": ["Drawing of randomly displaced supercells: 1 s on 4 vCPUs (AMD EPYC).", "r²SCAN single point, 60 runs: from 4 s (40 atoms, 2×2×2 k-mesh) to 11 s (40 atoms, 3×3×3 k-mesh) on 16 vCPUs (AMD EPYC), summing to 6.8 min.", "r²SCAN single point, 34 runs: from 8 s to 24 s (both of those: 32 atoms, 2×2×2 k-mesh) on 4 vCPUs, summing to 6.8 min.", "r²SCAN DFPT permittivity and Born charges with their ground state (8 atoms, 80 k-points, 225-point k-mesh for the density and further k-points of its own for the field's response): 66 s on 4 vCPUs (Intel Xeon).", "phono3py and FourPhonon, phonon Boltzmann transport with three-phonon scattering and randomly sampled four-phonon processes, after a fit of force constants to given forces (8 atoms, 1,377 three-phonon q-points): 3.1 min on 16 vCPUs (AMD EPYC).", "Together these used 3.2 vCPU-hours."]}}